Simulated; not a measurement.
{"material": "AlN with Nd on 8.33% of the cation sites, stress-free", "series": ["AlN with 4 X on cation sites, in a cell of 48 formula units, stress-free: the element X changes", "AlN with n Nd on cation sites, in a cell of 48 formula units, stress-free: the number n changes"], "method": "Plane-wave PAW DFT in our DFT code, with static nuclei, in a neutral periodic cell of 48 formula units, Al44Nd4N48. Structures were searched with the learned potential PET-MAD, which also proposed the steps, and relaxed on r²SCAN+rVV10's forces at the k-point (¼, ¼, ¼). Values in r²SCAN, PBEsol and LDA are each relaxed again in that functional, on its own lattice, and HSE06's are single points on the r²SCAN+rVV10 structures. Energies, gaps and charges are taken on four k-points that include Γ, after a search for lower electronic states, which also tries spin in the main method, and in the others if the gap is narrow. A gap is between the last filled and the first empty level there, a defect's included. The smooth cutoff is centred at 570 eV, or 510 eV in HSE06. The cell's size and c/a are free, and it keeps its hexagonal or cubic shape. The cations are in one fixed quasi-random arrangement. The 4f shell of Nd is held in the core. Coordinations are Hoppe's effective ones, with their weighted bond lengths. The layered structure is the wurtzite's own cell, relaxed with each column's mean buckling held at zero, so it needn't be a minimum. Rock salt and zinc blende have a quasi-random arrangement of their own. Two cells' levels are lined up by the mean electrostatic potential at their N atoms. There is no vibrational, surface or interface energy.", "known_errors": ["The checks against measurements give mean differences, for r²SCAN+rVV10 unless another method is named. Our marks were set beforehand. A value's is in brackets, and changes between compositions or stresses have to be within 50% of their size, with 80% going the right way.", "The lattice constant a, against AlScN and GaScN films: 0.8% off on 13 values (mark 1%); the changes are 31% off; 9 of 9 go the right way. This met our marks.", "The ratio c/a, against AlScN, AlBN, GaScN and ZnMgO films: 0.9% off on 20 values (mark 1.5%); the changes are 33% off; 12 of 12 go the right way. This met our marks.", "The HSE06 gap, against AlScN, AlBN, AlYN and ZnMgO films: 12% off on 13 values (mark 10%); the changes are 39% off; 7 of 8 go the right way. This missed our marks.", "The dopant's share past which rock salt is lower than wurtzite, against where it first appears in films: 33% off on 4 values (mark 25%). This missed our marks. It's 49% against 35 to 40% in AlScN, 37% against 58% in ZnMgO, and 19% against 30% in AlCrN.", "Other dopants weren't checked, nor the effects of vacancies or strain.", "VASP's r²SCAN+rVV10 differs by 1% on 7 energies (of 339 meV per formula unit on average).", "In undoped crystals, on 33 energies (of 350 meV per formula unit on average), the differences from the RPA are 3% for r²SCAN+rVV10, 5% for r²SCAN, 9% for PBEsol, 6% for LDA and 4% for HSE06.", "A doped cell's stress-free phases are searched twice, the second time harder. So a lower form may remain.", "Another quasi-random arrangement of the dopants changed 36 energies between phases by 5% on average, and 27 meV per formula unit at most."], "energy_over_the_wurtzite_phase_meV_per_formula_unit": {"layered hexagonal (held flat)": {"r²SCAN+rVV10": 260.5, "r²SCAN": 269.0, "PBEsol": 214.8, "LDA": 216.3, "HSE06": 253.9, "methods_agree_on_the_sign": "yes"}, "rock salt": {"r²SCAN+rVV10": 427.9, "r²SCAN": 464.9, "PBEsol": 323.9, "LDA": 319.7, "HSE06": 418.7, "methods_agree_on_the_sign": "yes"}, "zinc blende": {"r²SCAN+rVV10": 49.3, "r²SCAN": 49.8, "PBEsol": 47.1, "LDA": 47.1, "HSE06": 55.0, "methods_agree_on_the_sign": "yes"}}, "lowest_of_these": {"r²SCAN+rVV10": "wurtzite", "r²SCAN": "wurtzite", "PBEsol": "wurtzite", "LDA": "wurtzite", "HSE06": "wurtzite"}, "changes": {"from": "AlN, stress-free", "the layered hexagonal (held flat) phase's energy over the wurtzite phase's, in meV per formula unit": {"r²SCAN+rVV10": 43.1, "r²SCAN": 41.6, "PBEsol": 30.1, "LDA": 35.1, "HSE06": 38.0, "methods_agree_on_the_sign": "yes"}, "the rock salt phase's energy over the wurtzite phase's, in meV per formula unit": {"r²SCAN+rVV10": 127.0, "r²SCAN": 122.7, "PBEsol": 115.2, "LDA": 125.7, "HSE06": 128.3, "methods_agree_on_the_sign": "yes"}, "the zinc blende phase's energy over the wurtzite phase's, in meV per formula unit": {"r²SCAN+rVV10": 1.4, "r²SCAN": 1.5, "PBEsol": 2.6, "LDA": 2.0, "HSE06": 2.7, "methods_agree_on_the_sign": "too close to tell"}, "the wurtzite phase's gap, in eV": {"r²SCAN+rVV10": -1.08, "r²SCAN": -1.07, "PBEsol": -0.95, "LDA": -1.08, "HSE06": -1.05, "methods_agree_on_the_sign": "yes"}, "the wurtzite phase's last filled and first empty levels, in eV": {"HSE06": [0.45, -0.61]}}, "phases": {"wurtzite": {"search": "PET-MAD relaxed 51 starts, of which 51 kept this phase, and r²SCAN+rVV10 refined 2.", "r²SCAN+rVV10": {"a_A": 3.175, "c_A": 5.058, "c_over_a": 1.593, "mean_u": 0.3832, "least_and_most_buckling_of_a_column_A": [0.38, 0.67], "volume_per_cation_site_A3": 22.07, "by_element": {"Al": {"coordination": 4.0, "bond_A": 1.902, "bader_charge_e": 2.49}, "Nd": {"coordination": 4.1, "bond_A": 2.271, "bader_charge_e": 1.85}, "N": {"coordination": 3.8, "bond_A": 1.907, "bader_charge_e": -2.44}}}, "r²SCAN": {"a_A": 3.179, "c_A": 5.066}, "PBEsol": {"a_A": 3.182, "c_A": 5.06}, "LDA": {"a_A": 3.157, "c_A": 5.021}, "gap_eV": {"r²SCAN+rVV10": 3.81, "r²SCAN": 3.83, "PBEsol": 3.16, "LDA": 3.34, "HSE06": 4.58}}, "layered hexagonal (held flat)": {"r²SCAN+rVV10": {"a_A": 3.359, "c_A": 4.307, "c_over_a": 1.282, "mean_u": 0.5, "least_and_most_buckling_of_a_column_A": [0.0, 0.0], "volume_per_cation_site_A3": 21.04, "by_element": {"Al": {"coordination": 4.3, "bond_A": 1.949, "bader_charge_e": 2.51}, "Nd": {"coordination": 4.9, "bond_A": 2.284, "bader_charge_e": 1.84}, "N": {"coordination": 4.1, "bond_A": 1.954, "bader_charge_e": -2.46}}}, "r²SCAN": {"a_A": 3.362, "c_A": 4.317}, "PBEsol": {"a_A": 3.372, "c_A": 4.296}, "LDA": {"a_A": 3.346, "c_A": 4.255}, "gap_eV": {"r²SCAN+rVV10": 2.83, "r²SCAN": 2.86, "PBEsol": 2.42, "LDA": 2.39, "HSE06": 3.54}, "last_filled_and_first_empty_levels'_shifts_from_the_wurtzite_phase_eV": {"HSE06": [0.86, -0.18]}}, "rock salt": {"search": "PET-MAD relaxed 51 starts, of which 51 kept this phase, and r²SCAN+rVV10 refined 2.", "r²SCAN+rVV10": {"a_A": 4.192, "volume_per_cation_site_A3": 18.42, "by_element": {"Al": {"coordination": 5.3, "bond_A": 2.014, "bader_charge_e": 2.52}, "Nd": {"coordination": 6.2, "bond_A": 2.373, "bader_charge_e": 1.87}, "N": {"coordination": 5.0, "bond_A": 2.02, "bader_charge_e": -2.47}}}, "r²SCAN": {"a_A": 4.201}, "PBEsol": {"a_A": 4.188}, "LDA": {"a_A": 4.155}, "gap_eV": {"r²SCAN+rVV10": 2.81, "r²SCAN": 2.82, "PBEsol": 2.39, "LDA": 2.36, "HSE06": 3.49}, "last_filled_and_first_empty_levels'_shifts_from_the_wurtzite_phase_eV": {"HSE06": [0.57, -0.51]}}, "zinc blende": {"search": "PET-MAD relaxed 51 starts, of which 51 kept this phase, and r²SCAN+rVV10 refined 2.", "r²SCAN+rVV10": {"a_A": 4.454, "volume_per_cation_site_A3": 22.08, "by_element": {"Al": {"coordination": 4.0, "bond_A": 1.903, "bader_charge_e": 2.49}, "Nd": {"coordination": 4.0, "bond_A": 2.268, "bader_charge_e": 1.82}, "N": {"coordination": 3.8, "bond_A": 1.907, "bader_charge_e": -2.43}}}, "r²SCAN": {"a_A": 4.46}, "PBEsol": {"a_A": 4.462}, "LDA": {"a_A": 4.426}, "gap_eV": {"r²SCAN+rVV10": 3.37, "r²SCAN": 3.41, "PBEsol": 2.77, "LDA": 2.8, "HSE06": 4.05}, "last_filled_and_first_empty_levels'_shifts_from_the_wurtzite_phase_eV": {"HSE06": [-0.14, -0.66]}}}, "r²SCAN+rVV10_structure_of_the_wurtzite_phase": {"cell_A": [[9.524, 0.0, 0.0], [0.0, 10.997, 0.0], [0.0, 0.0, 10.116]], "fractional_positions": {"Al": "0.9980 0.0032 0.0002; 0.1639 0.2510 0.9987; 0.0018 0.1673 0.2499; 0.1552 0.4150 0.2446; 0.9924 0.9988 0.4997; 0.1575 0.2529 0.4982; 0.9993 0.1669 0.7486; 0.1593 0.4187 0.7574; 0.9970 0.5013 0.0001; 0.1630 0.7498 0.0018; 0.0037 0.6684 0.2494; 0.1577 0.9165 0.2432; 0.9912 0.4976 0.5010; 0.1569 0.7555 0.4991; 0.0019 0.6649 0.7501; 0.1598 0.9152 0.7599; 0.3316 0.0006 0.0004; 0.5010 0.2454 0.0099; 0.3284 0.1745 0.2446; 0.5098 0.4059 0.2440; 0.5093 0.2431 0.4895; 0.3296 0.1584 0.7563; 0.3292 0.5035 0.0123; 0.4947 0.7535 0.9927; 0.3268 0.6827 0.2468; 0.5017 0.9218 0.2405; 0.5072 0.7550 0.5106; 0.3245 0.6735 0.7562; 0.5014 0.9168 0.7596; 0.6697 0.0012 0.9985; 0.8339 0.2491 0.9990; 0.6723 0.1621 0.2490; 0.8379 0.4091 0.2513; 0.6773 0.9945 0.4976; 0.8335 0.2476 0.4985; 0.6681 0.1553 0.7455; 0.8404 0.4148 0.7517; 0.6712 0.4961 0.0042; 0.8405 0.7545 0.9943; 0.8414 0.9221 0.2483; 0.6817 0.4969 0.5069; 0.8374 0.7504 0.5103; 0.6731 0.6699 0.7499; 0.8368 0.9174 0.7509", "Nd": "0.3357 0.0004 0.4941; 0.4992 0.4055 0.7537; 0.3307 0.5024 0.4805; 0.6653 0.6730 0.2505", "N": "0.0003 0.0073 0.1869; 0.1627 0.2520 0.1848; 0.9980 0.1624 0.4412; 0.1316 0.4058 0.4276; 0.0004 0.0018 0.6908; 0.1678 0.2509 0.6921; 0.9996 0.1676 0.9374; 0.1645 0.4177 0.9477; 0.9949 0.5031 0.1877; 0.1619 0.7510 0.1877; 0.9972 0.6624 0.4419; 0.1358 0.9092 0.4278; 0.9997 0.4988 0.6912; 0.1615 0.7549 0.6906; 0.0013 0.6651 0.9377; 0.1622 0.9164 0.9488; 0.3289 0.0052 0.1978; 0.5033 0.2402 0.1941; 0.3294 0.2000 0.4273; 0.5354 0.4042 0.4373; 0.3280 0.9923 0.7218; 0.4968 0.2106 0.6733; 0.3332 0.1697 0.9453; 0.4960 0.4158 0.9773; 0.3321 0.5039 0.2086; 0.4732 0.7671 0.1728; 0.3345 0.7061 0.4337; 0.5337 0.9040 0.4249; 0.3079 0.5138 0.7054; 0.4977 0.7512 0.7010; 0.3288 0.6679 0.9441; 0.5025 0.9210 0.9450; 0.6722 0.9993 0.1858; 0.8369 0.2457 0.1893; 0.6740 0.1579 0.4371; 0.8353 0.4121 0.4403; 0.6695 0.9913 0.6892; 0.8308 0.2482 0.6895; 0.6657 0.1680 0.9374; 0.8348 0.4141 0.9395; 0.6748 0.4767 0.1859; 0.8614 0.7659 0.1786; 0.6697 0.6643 0.4763; 0.8360 0.9117 0.4396; 0.6918 0.5084 0.6924; 0.8401 0.7535 0.6981; 0.6678 0.6669 0.9475; 0.8345 0.9205 0.9377"}}, "run_times": ["one phase's search with PET-MAD, and its r²SCAN+rVV10 relaxations in our DFT code, 6 runs (96 atoms): 91 to 167 s each on 8 vCPUs (AMD EPYC, Intel Xeon).", "one route's r²SCAN+rVV10 relaxations and elastic bands in our DFT code, with starts and steps from PET-MAD (96 atoms): 759 s on 8 vCPUs (Intel Xeon).", "r²SCAN+rVV10 single points in our DFT code, with a search for lower electronic states and Bader charges (96 atoms): 610 s on 8 vCPUs (Intel Xeon).", "the phases, bands and saddle relaxed again in r²SCAN, in our DFT code, with steps from PET-MAD (96 atoms): 335 s on 8 vCPUs (Intel Xeon).", "r²SCAN single points in our DFT code, with a search for lower electronic states (96 atoms): 226 s on 8 vCPUs (Intel Xeon).", "the phases, bands and saddle relaxed again in PBEsol, in our DFT code, with steps from PET-MAD (96 atoms): 398 s on 8 vCPUs (Intel Xeon).", "PBEsol single points in our DFT code, with a search for lower electronic states (96 atoms): 204 s on 8 vCPUs (AMD EPYC).", "the phases, bands and saddle relaxed again in LDA, in our DFT code, with steps from PET-MAD (96 atoms): 345 s on 8 vCPUs (Intel Xeon).", "LDA single points in our DFT code, with a search for lower electronic states (96 atoms): 147 s on 8 vCPUs (Intel Xeon).", "HSE06 single points in our DFT code, with a search for lower electronic states (96 atoms): 1,844 s on 16 vCPUs (Intel Xeon)."]}